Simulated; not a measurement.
{"series": "dissociative adsorption, as the crystal changes (reaction: PH₂C(CH₃)₃(g) → PHC(CH₃)₃* + H*; face: (001)-2×1; cover of the other sites: none; site: the two atoms of one dimer)", "what_changes": "the crystal", "about": "These values are gathered from the members' own records, and the series may have further members that aren't given here. A pair of members is compared in the methods that have both. The methods disagree on it if two put it in opposite orders, each by more than any stated margin, and it's otherwise too close to tell if one is within that margin. Signs are counted likewise. A percentage is null where the mean size is within the margin. Agreement between methods doesn't show that they're right.", "quantities": [{"quantity": "the barrier from the lowest earlier minimum on the surface to the saddle, in eV", "methods_and_checks": ["Plane-wave PAW DFT on slabs in the DFT code, with no zero-point terms. A learned potential proposed the structures, r²SCAN+rVV10 converged them, and any other method is a single point on those. This sort of step missed our check against measurements. Against 3 measured activation energies of hydrides' and HCl's sticking on Si(001) and Ge(001), with zero-point terms added and the lowest of our mechanisms for each, r²SCAN+rVV10 was off by 0.33 eV on average (98% of their mean size), and too low in each. On the same structures the error was 0.26 eV (77%) in HSE06-D3(BJ), 0.21 eV (62%) in rev-vdW-DF2, 0.19 eV (57%) in RPBE. An apparent activation energy of sticking is only a rough measure of the saddle's energy from the gas. RPBE has no dispersion term, so can put a state that dispersion binds, as it does a large adsorbed molecule, far too high. The methods' agreement is therefore also counted without it."], "members": [{"member": "Ge, at the two atoms of one dimer (bare Ge and bare Ge)", "r²SCAN+rVV10": 0.89, "HSE06-D3(BJ)": 1.01, "rev-vdW-DF2": 0.87, "RPBE": 0.79}, {"member": "Si, at the two atoms of one dimer (bare Si and bare Si)", "r²SCAN+rVV10": 0.8, "HSE06-D3(BJ)": 0.89, "rev-vdW-DF2": 0.75, "RPBE": 0.62}], "agreement": {"margin": 0.03, "all methods but RPBE": {"on_each_member's_sign": {"agree": 2, "disagree": 0}, "on_each_pair's_order": {"agree": 1, "disagree": 0}}, "all methods": {"on_each_member's_sign": {"agree": 2, "disagree": 0}, "on_each_pair's_order": {"agree": 1, "disagree": 0}}, "HSE06-D3(BJ) against r²SCAN+rVV10": {"on_each_member's_sign": {"agree": 2, "disagree": 0}, "on_each_pair's_order": {"agree": 1, "disagree": 0}, "mean_difference": 0.105, "mean_absolute_difference_as_percent_of_the_mean_size": 12.4, "mean_absolute_difference_in_changes_between_members_as_percent_of_their_mean_size": 33.3}, "rev-vdW-DF2 against r²SCAN+rVV10": {"on_each_member's_sign": {"agree": 2, "disagree": 0}, "on_each_pair's_order": {"agree": 1, "disagree": 0}, "mean_difference": -0.035, "mean_absolute_difference_as_percent_of_the_mean_size": 4.1, "mean_absolute_difference_in_changes_between_members_as_percent_of_their_mean_size": 33.3}, "RPBE against r²SCAN+rVV10": {"on_each_member's_sign": {"agree": 2, "disagree": 0}, "on_each_pair's_order": {"agree": 1, "disagree": 0}, "mean_difference": -0.14, "mean_absolute_difference_as_percent_of_the_mean_size": 16.6, "mean_absolute_difference_in_changes_between_members_as_percent_of_their_mean_size": 88.9}}}, {"quantity": "the largest rise on the whole way from the reactants to the products, any desorption included, in eV", "methods_and_checks": ["Plane-wave PAW DFT on slabs in the DFT code, with no zero-point terms. A learned potential proposed the structures, r²SCAN+rVV10 converged them, and any other method is a single point on those. This sort of step missed our check against measurements. Against 3 measured activation energies of hydrides' and HCl's sticking on Si(001) and Ge(001), with zero-point terms added and the lowest of our mechanisms for each, r²SCAN+rVV10 was off by 0.33 eV on average (98% of their mean size), and too low in each. On the same structures the error was 0.26 eV (77%) in HSE06-D3(BJ), 0.21 eV (62%) in rev-vdW-DF2, 0.19 eV (57%) in RPBE. An apparent activation energy of sticking is only a rough measure of the saddle's energy from the gas. RPBE has no dispersion term, so can put a state that dispersion binds, as it does a large adsorbed molecule, far too high. The methods' agreement is therefore also counted without it."], "members": [{"member": "Ge, at the two atoms of one dimer (bare Ge and bare Ge)", "r²SCAN+rVV10": 0.89, "HSE06-D3(BJ)": 1.01, "rev-vdW-DF2": 0.87, "RPBE": 0.79}, {"member": "Si, at the two atoms of one dimer (bare Si and bare Si)", "r²SCAN+rVV10": 0.8, "HSE06-D3(BJ)": 0.89, "rev-vdW-DF2": 0.75, "RPBE": 0.62}], "agreement": {"margin": 0.03, "all methods but RPBE": {"on_each_member's_sign": {"agree": 2, "disagree": 0}, "on_each_pair's_order": {"agree": 1, "disagree": 0}}, "all methods": {"on_each_member's_sign": {"agree": 2, "disagree": 0}, "on_each_pair's_order": {"agree": 1, "disagree": 0}}, "HSE06-D3(BJ) against r²SCAN+rVV10": {"on_each_member's_sign": {"agree": 2, "disagree": 0}, "on_each_pair's_order": {"agree": 1, "disagree": 0}, "mean_difference": 0.105, "mean_absolute_difference_as_percent_of_the_mean_size": 12.4, "mean_absolute_difference_in_changes_between_members_as_percent_of_their_mean_size": 33.3}, "rev-vdW-DF2 against r²SCAN+rVV10": {"on_each_member's_sign": {"agree": 2, "disagree": 0}, "on_each_pair's_order": {"agree": 1, "disagree": 0}, "mean_difference": -0.035, "mean_absolute_difference_as_percent_of_the_mean_size": 4.1, "mean_absolute_difference_in_changes_between_members_as_percent_of_their_mean_size": 33.3}, "RPBE against r²SCAN+rVV10": {"on_each_member's_sign": {"agree": 2, "disagree": 0}, "on_each_pair's_order": {"agree": 1, "disagree": 0}, "mean_difference": -0.14, "mean_absolute_difference_as_percent_of_the_mean_size": 16.6, "mean_absolute_difference_in_changes_between_members_as_percent_of_their_mean_size": 88.9}}}, {"quantity": "the saddle's energy from the gas, in eV", "methods_and_checks": ["Plane-wave PAW DFT on slabs in the DFT code, with no zero-point terms. A learned potential proposed the structures, r²SCAN+rVV10 converged them, and any other method is a single point on those. This sort of step missed our check against measurements. Against 3 measured activation energies of hydrides' and HCl's sticking on Si(001) and Ge(001), with zero-point terms added and the lowest of our mechanisms for each, r²SCAN+rVV10 was off by 0.33 eV on average (98% of their mean size), and too low in each. On the same structures the error was 0.26 eV (77%) in HSE06-D3(BJ), 0.21 eV (62%) in rev-vdW-DF2, 0.19 eV (57%) in RPBE. An apparent activation energy of sticking is only a rough measure of the saddle's energy from the gas. RPBE has no dispersion term, so can put a state that dispersion binds, as it does a large adsorbed molecule, far too high. The methods' agreement is therefore also counted without it."], "members": [{"member": "Ge, at the two atoms of one dimer (bare Ge and bare Ge)", "r²SCAN+rVV10": -0.66, "HSE06-D3(BJ)": -0.68, "rev-vdW-DF2": -0.37, "RPBE": 0.4}, {"member": "Si, at the two atoms of one dimer (bare Si and bare Si)", "r²SCAN+rVV10": -1.15, "HSE06-D3(BJ)": -1.25, "rev-vdW-DF2": -0.99, "RPBE": -0.15}], "agreement": {"margin": 0.03, "all methods but RPBE": {"on_each_member's_sign": {"agree": 2, "disagree": 0}, "on_each_pair's_order": {"agree": 1, "disagree": 0}}, "all methods": {"on_each_member's_sign": {"agree": 1, "disagree": 1}, "on_each_pair's_order": {"agree": 1, "disagree": 0}}, "HSE06-D3(BJ) against r²SCAN+rVV10": {"on_each_member's_sign": {"agree": 2, "disagree": 0}, "on_each_pair's_order": {"agree": 1, "disagree": 0}, "mean_difference": -0.06, "mean_absolute_difference_as_percent_of_the_mean_size": 6.6, "mean_absolute_difference_in_changes_between_members_as_percent_of_their_mean_size": 16.3}, "rev-vdW-DF2 against r²SCAN+rVV10": {"on_each_member's_sign": {"agree": 2, "disagree": 0}, "on_each_pair's_order": {"agree": 1, "disagree": 0}, "mean_difference": 0.225, "mean_absolute_difference_as_percent_of_the_mean_size": 24.9, "mean_absolute_difference_in_changes_between_members_as_percent_of_their_mean_size": 26.5}, "RPBE against r²SCAN+rVV10": {"on_each_member's_sign": {"agree": 1, "disagree": 1}, "on_each_pair's_order": {"agree": 1, "disagree": 0}, "mean_difference": 1.03, "mean_absolute_difference_as_percent_of_the_mean_size": 113.8, "mean_absolute_difference_in_changes_between_members_as_percent_of_their_mean_size": 12.2}}}, {"quantity": "the adsorption energy, in eV", "methods_and_checks": ["Plane-wave PAW DFT on slabs in the DFT code, with no zero-point terms. A learned potential proposed the structures, r²SCAN+rVV10 converged them, and any other method is a single point on those. This sort of step missed our check against measurements. Against 3 measured activation energies of hydrides' and HCl's sticking on Si(001) and Ge(001), with zero-point terms added and the lowest of our mechanisms for each, r²SCAN+rVV10 was off by 0.33 eV on average (98% of their mean size), and too low in each. On the same structures the error was 0.26 eV (77%) in HSE06-D3(BJ), 0.21 eV (62%) in rev-vdW-DF2, 0.19 eV (57%) in RPBE. An apparent activation energy of sticking is only a rough measure of the saddle's energy from the gas. RPBE has no dispersion term, so can put a state that dispersion binds, as it does a large adsorbed molecule, far too high. The methods' agreement is therefore also counted without it."], "members": [{"member": "Ge, at the two atoms of one dimer (bare Ge and bare Ge)", "r²SCAN+rVV10": -1.55, "HSE06-D3(BJ)": -1.69, "rev-vdW-DF2": -1.24, "RPBE": -0.39}, {"member": "Si, at the two atoms of one dimer (bare Si and bare Si)", "r²SCAN+rVV10": -1.95, "HSE06-D3(BJ)": -2.14, "rev-vdW-DF2": -1.74, "RPBE": -0.77}], "agreement": {"margin": 0.03, "all methods but RPBE": {"on_each_member's_sign": {"agree": 2, "disagree": 0}, "on_each_pair's_order": {"agree": 1, "disagree": 0}}, "all methods": {"on_each_member's_sign": {"agree": 2, "disagree": 0}, "on_each_pair's_order": {"agree": 1, "disagree": 0}}, "HSE06-D3(BJ) against r²SCAN+rVV10": {"on_each_member's_sign": {"agree": 2, "disagree": 0}, "on_each_pair's_order": {"agree": 1, "disagree": 0}, "mean_difference": -0.165, "mean_absolute_difference_as_percent_of_the_mean_size": 9.4, "mean_absolute_difference_in_changes_between_members_as_percent_of_their_mean_size": 12.5}, "rev-vdW-DF2 against r²SCAN+rVV10": {"on_each_member's_sign": {"agree": 2, "disagree": 0}, "on_each_pair's_order": {"agree": 1, "disagree": 0}, "mean_difference": 0.26, "mean_absolute_difference_as_percent_of_the_mean_size": 14.9, "mean_absolute_difference_in_changes_between_members_as_percent_of_their_mean_size": 25.0}, "RPBE against r²SCAN+rVV10": {"on_each_member's_sign": {"agree": 2, "disagree": 0}, "on_each_pair's_order": {"agree": 1, "disagree": 0}, "mean_difference": 1.17, "mean_absolute_difference_as_percent_of_the_mean_size": 66.9, "mean_absolute_difference_in_changes_between_members_as_percent_of_their_mean_size": 5.0}}}, {"quantity": "the reaction energy, in eV", "methods_and_checks": ["Plane-wave PAW DFT on slabs in the DFT code, with no zero-point terms. A learned potential proposed the structures, r²SCAN+rVV10 converged them, and any other method is a single point on those. This sort of step missed our check against measurements. Against 3 measured activation energies of hydrides' and HCl's sticking on Si(001) and Ge(001), with zero-point terms added and the lowest of our mechanisms for each, r²SCAN+rVV10 was off by 0.33 eV on average (98% of their mean size), and too low in each. On the same structures the error was 0.26 eV (77%) in HSE06-D3(BJ), 0.21 eV (62%) in rev-vdW-DF2, 0.19 eV (57%) in RPBE. An apparent activation energy of sticking is only a rough measure of the saddle's energy from the gas. RPBE has no dispersion term, so can put a state that dispersion binds, as it does a large adsorbed molecule, far too high. The methods' agreement is therefore also counted without it."], "members": [{"member": "Ge, at the two atoms of one dimer (bare Ge and bare Ge)", "r²SCAN+rVV10": -1.84, "HSE06-D3(BJ)": -1.92, "rev-vdW-DF2": -1.42, "RPBE": -0.53}, {"member": "Si, at the two atoms of one dimer (bare Si and bare Si)", "r²SCAN+rVV10": -2.66, "HSE06-D3(BJ)": -2.76, "rev-vdW-DF2": -2.41, "RPBE": -1.41}], "agreement": {"margin": 0.03, "all methods but RPBE": {"on_each_member's_sign": {"agree": 2, "disagree": 0}, "on_each_pair's_order": {"agree": 1, "disagree": 0}}, "all methods": {"on_each_member's_sign": {"agree": 2, "disagree": 0}, "on_each_pair's_order": {"agree": 1, "disagree": 0}}, "HSE06-D3(BJ) against r²SCAN+rVV10": {"on_each_member's_sign": {"agree": 2, "disagree": 0}, "on_each_pair's_order": {"agree": 1, "disagree": 0}, "mean_difference": -0.09, "mean_absolute_difference_as_percent_of_the_mean_size": 4.0, "mean_absolute_difference_in_changes_between_members_as_percent_of_their_mean_size": 2.4}, "rev-vdW-DF2 against r²SCAN+rVV10": {"on_each_member's_sign": {"agree": 2, "disagree": 0}, "on_each_pair's_order": {"agree": 1, "disagree": 0}, "mean_difference": 0.335, "mean_absolute_difference_as_percent_of_the_mean_size": 14.9, "mean_absolute_difference_in_changes_between_members_as_percent_of_their_mean_size": 20.7}, "RPBE against r²SCAN+rVV10": {"on_each_member's_sign": {"agree": 2, "disagree": 0}, "on_each_pair's_order": {"agree": 1, "disagree": 0}, "mean_difference": 1.28, "mean_absolute_difference_as_percent_of_the_mean_size": 56.9, "mean_absolute_difference_in_changes_between_members_as_percent_of_their_mean_size": 7.3}}}]}